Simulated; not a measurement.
{"formula": "BaCuScTeS2", "space_group": "Cmcm", "property": "Bader charges", "method": {"name": "r²SCAN+rVV10, with Bader's analysis of the density", "program": "our DFT code", "known_error": "In our tests on over 100 crystals, our DFT code's and VASP's mean charges of an element differed by 0.01 e in the median, and by about 0.3 e at most, in perchlorates, where our DFT code's match a calculation with all the electrons."}, "notes": ["A Bader charge is not an oxidation state: in a salt it's usually smaller, and in an alloy it also counts how the atoms share the space.", "Our own script averages the atoms' charges, and gives any maximum of the density on a bond between two like atoms of a non-metal or metalloid to those atoms.", "The values leave out spin–orbit coupling.", "The remaining notes are on the crystal's structure and ground state.", "r²SCAN+rVV10 puts Cu's and Ag's filled d levels too high, so such a compound's gap is typically 0.6 to 1.1 eV too narrow, and can close."], "values": {"mean_charges_e": {"Ba": 1.44, "Cu": 0.27, "Sc": 1.81, "Te": -1.0, "S": -1.26}, "mean_basin_volumes_Å3": {"Ba": 27.1, "Cu": 13.5, "Sc": 10.9, "Te": 36.8, "S": 30.5}}, "structure": {"cell": {"a": 3.984, "b": 14.311, "c": 10.481}, "sites": [["Ba", "4c", 0, 0.2195, 0.25], ["Cu", "4c", 0, 0.5264, 0.25], ["Sc", "4a", 0, 0, 0], ["Te", "4c", 0, 0.9121, 0.25], ["S", "8f", 0, 0.387, 0.5656]], "relaxed_in": "r²SCAN+rVV10", "starting_structure": "a calculated one from the Open Quantum Materials Database"}, "ground_state": {"method": "r²SCAN+rVV10", "program": "our DFT code", "energy_above_hull_meV_per_atom": 86, "magnetic_order": "none"}, "run_times": {"this_property": ["Our DFT code, r²SCAN+rVV10 single point with Bader charges (12 atoms, 144 k-points): 24 s on 4 vCPUs (AMD EPYC)."]}}